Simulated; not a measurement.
{"formula": "RhBrCl2", "space_group": "C2/m", "property": "one free layer's structure and bands, and the energy to peel it off the crystal", "method": {"name": "r²SCAN+rVV10, with HSE06 for the gap that is marked so", "program": "dft", "known_error": "In our tests its exfoliation energies lay within the wide scatter of measurements for three crystals and 35% under the one measurement for a fourth, the gaps of 11 monolayers were on average a fifth narrower than tunnelling spectra give on a substrate (which itself narrows them), and the ionisation energies of three dichalcogenides were within 0.15 eV of the usual values on a substrate, so that with the narrow gaps their affinities came out 0.4 to 0.6 eV too large, while wide-gap BN's ionisation energy was 1.5 eV too small. Those tests were all without HSE06."}, "notes": ["Here k is in the reciprocal vectors of the layer's cell.", "The layer's values leave out spin–orbit coupling.", "The shortest contact between the crystal's layers is Cl–Cl.", "The layer was relaxed with about 14 Å of vacuum between its images, keeping its symmetry, and wasn't tested for distortions or unstable vibrations. Its cell is converged to about 0.3% by its stress, with any steps made between relaxations in fixed cells.", "The space group and the ground state are the bulk crystal's, as are the sizes of the errors in the later notes, though their warnings about the method hold for the layer too.", "The remaining notes are on the crystal's structure and ground state.", "In our tests on compounds of Rh, Ir, Pd, Pt or Au with oxygen or a halogen, the gap in r²SCAN+rVV10 was typically 30 to 50% narrower than HSE06's, which may itself be too wide."], "caution": "Some of these results are doubtful; see the notes after them.", "values": {"exfoliation_energy_meV_per_Å2": 14.9, "exfoliation_energy_meV_per_atom": 59, "layer_band_gap_eV": 1.9, "layer_gap_is_direct": null, "layer_least_direct_gap_eV": 1.97, "layer_least_direct_gap_at": "a point near k = (0.06, 0.39)", "layer_band_gap_hse06_eV": 3.07, "layer_ionisation_energy_eV": 6.68, "layer_electron_affinity_eV": 4.78, "layer_magnetic_order": "none", "layer_thickness_between_outermost_nuclei_Å": 2.8, "layer_strain_when_freed_percent": {"least": -0.2, "greatest": 0.1}, "layer_spacing_in_the_crystal_Å": 5.77, "shortest_contact_between_layers_Å": 3.62}, "structure": {"free_layer": {"layer_group_in_its_standard_setting": "c2/m11", "cell": {"a": 6.008, "b": 6.113, "gamma": 119.43}, "columns": ["element", "x", "y", "height_Å"], "atoms": [["Rh", 0.1693, 0.3385, 0.0], ["Rh", 0.8307, 0.6615, 0.0], ["Br", 0.8431, 0.0, -1.401], ["Br", 0.1569, 0.0, 1.401], ["Cl", 0.1458, 0.6466, -1.321], ["Cl", 0.4993, 0.3534, -1.321], ["Cl", 0.5008, 0.6466, 1.321], ["Cl", 0.8542, 0.3534, 1.321]], "relaxed_in": "r²SCAN+rVV10"}, "bulk_crystal": {"cell": {"a": 6.004, "b": 10.67, "c": 6.044, "beta": 107.22}, "sites": [["Rh", "4g", 0, 0.1691, 0], ["Br", "4i", 0.2287, 0, 0.2425], ["Cl", "8j", 0.2451, 0.3232, 0.2282]], "relaxed_in": "r²SCAN+rVV10", "starting_structure": "a calculated one from the Open Quantum Materials Database"}}, "ground_state": {"method": "r²SCAN+rVV10", "program": "dft", "energy_above_hull_meV_per_atom": 1, "magnetic_order": "none"}, "notes_on_the_results": {"notes": ["The layer's gap comes out indirect, with its valence top at k = (0, 0.5) and its conduction bottom at a point near k = (0.2, 0.2), but by under 0.1 eV, too little for the method to settle.", "In HSE06, by the DFT code, at the same positions and without spin–orbit coupling, the layer's gap is 3.07 eV, direct or nearly so. The crystal's gap in HSE06 is 2.69 eV."]}, "run_times": {"this_property": ["r²SCAN+rVV10 single point, 8 runs (8 atoms): from 5 s to 14 s (both of those: 80 k-points) on 4 vCPUs (Intel Xeon), summing to 69 s.", "r²SCAN+rVV10 relaxation in a fixed cell, 4 runs (8 atoms, 16 k-points, cell with vacuum, 4 steps): 10 to 22 s each on 4 vCPUs (Intel Xeon), summing to 60 s.", "r²SCAN+rVV10 single point with band energies, 2 runs (8 atoms, 16 k-points, cell with vacuum): 7 s (bands at 34 k-points) and 17 s (bands at 70 k-points) on 16 vCPUs (Intel Xeon).", "r²SCAN+rVV10 single point with band energies (8 atoms, 16 k-points, bands at 30 k-points, cell with vacuum): 28 s on 4 vCPUs (Intel Xeon).", "HSE06 single point with band energies (8 atoms, 30 k-points, bands at 7 k-points): 26 s on 32 vCPUs (Intel Xeon).", "HSE06 single point with band energies (8 atoms, 4×4×4 k-mesh, bands at 2 k-points): 33 s on 16 vCPUs (Intel Xeon).", "Together these used 40 vCPU-minutes."]}}